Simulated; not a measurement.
{"formula": "Au3Zn13", "space_group": "Amm2", "property": "plasma frequency and Fermi velocity", "method": {"name": "r²SCAN", "program": "The DFT code and BoltzTraP2 26.3.1", "known_error": "In our tests on 28 metals, its plasma frequencies missed the measured ones by 13% in the median and were mostly too high, most of all in the magnets Fe and FeSn, at 1.7 and 2.6 times the measured."}, "notes": ["BoltzTraP2 interpolated the bands from 7212 irreducible k-points. The sums over the Fermi surface are at 300 K, without spin–orbit coupling. The plasma frequency is Drude's, unscreened. All electrons are taken to have one mean free path λ, which isn't calculated. Correlations that make electrons heavier are left out."], "values": {"plasma_frequency_eV": 7.14, "rms_fermi_velocity_1e5_m_per_s": 9.64, "resistivity_times_mean_free_path_1e-16_ohm_m2": 10.3, "lowest_plasma_frequency_eV": 7.0, "highest_plasma_frequency_eV": 7.25, "resistivity_times_mean_free_path_along_best_axis_1e-16_ohm_m2": 9.95, "resistivity_times_mean_free_path_along_worst_axis_1e-16_ohm_m2": 10.6}, "structure": {"cell": {"a": 7.741, "b": 7.753, "c": 7.876}, "sites": [["Au", "2a", 0, 0, 0], ["Au", "4c", 0.2577, 0, 0.2795], ["Zn", "2a", 0, 0, 0.5228], ["Zn", "2b", 0.5, 0, 0.0192], ["Zn", "2b", 0.5, 0, 0.5294], ["Zn", "4c", 0.2531, 0, 0.7675], ["Zn", "4d", 0, 0.2457, 0.2616], ["Zn", "4e", 0.5, 0.2433, 0.7749], ["Zn", "8f", 0.2529, 0.2489, 0.024]], "relaxed_in": "r²SCAN", "starting_structure": "a calculated one from the Alexandria database"}, "ground_state": {"method": "r²SCAN", "program": "dft", "energy_above_hull_meV_per_atom": 60, "magnetic_order": "none"}, "notes_on_the_results": {"notes": ["The plasma frequency is 7.25 eV along a, 7.17 along b and 7.00 along c, with a root mean square of 7.14. On their own k-mesh, these sums have 0.31 states per eV and atom at the Fermi level.", "The resistivity times λ is 9.95 × 10⁻¹⁶ Ω m² along b, 10.4 along a and 10.6 along c, with a harmonic mean of 10.3."]}, "run_times": {"this_property": ["r²SCAN single point with band energies, 16 runs (16 atoms, 192 k-points): from 21 s (bands at 62 k-points) to 4.3 min (bands at 1,442 k-points) on 16 vCPUs (Intel Xeon), summing to 33 min.", "BoltzTraP2, band interpolation and Boltzmann transport, 5 runs (16 atoms, 6 bands): from 13 s (383 irreducible k-points) to 44 s (2,618 irreducible k-points) on 4 vCPUs (Intel Xeon), summing to 1.7 min.", "BoltzTraP2, band interpolation and Boltzmann transport (16 atoms, 6 bands, 7,212 irreducible k-points): 3.2 min on 32 vCPUs (AMD EPYC).", "Together these used 11 vCPU-hours."]}}